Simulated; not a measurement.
{"formula": "Rh2MnGe", "space_group": "I4/mmm", "property": "relaxed structure and ground state", "method": {"name": "rev-vdW-DF2", "program": "VASP 6.6.1", "in_general": "The crystal is relaxed with density functional theory in VASP, a plane-wave PAW code, using rev-vdW-DF2, a nonlocal van der Waals functional, with spin. DFT starts from a learned potential's guess (PET-MAD or PET-OMat) where that lies near the starting structure, and from the starting structure too where the guess goes far. A few collinear magnetic orders are tried wherever a moment survives, and the relaxation keeps the starting symmetry unless such an order lowers it. All this is at 0 K, for perfectly ordered crystals, without zero-point energy, spin–orbit coupling or a Hubbard U. VASP gives the energies, forces and stresses, and our own optimiser moves the atoms and the cell, with the stress corrected for the finite cutoff.", "caveats": ["This functional's exchange is a GGA's, which makes a magnetic insulator's gap far too narrow, or closes it. In our test rev-vdW-DF2 gave NiCl₂ 1.0 eV, where HSE06 gave 4.2."]}, "notes": ["This functional's exchange is a GGA's, which makes a magnetic insulator's gap far too narrow, or closes it. In our test rev-vdW-DF2 gave NiCl₂ 1.0 eV, where HSE06 gave 4.2."], "structure": {"cell": {"a": 4.022, "c": 6.769}, "sites": [["Rh", "4d", 0, 0.5, 0.25], ["Mn", "2a", 0, 0, 0], ["Ge", "2b", 0, 0, 0.5]], "relaxed_in": "rev-vdW-DF2", "starting_structure": "a calculated one from the Materials Project", "before_relaxation": {"space_group": "Fm-3m", "cell": {"a": 6.041}, "sites": [["Rh", "8c", 0.25, 0.25, 0.25], ["Mn", "4a", 0, 0, 0], ["Ge", "4b", 0.5, 0.5, 0.5]]}}, "values": {"volume_Å3_per_atom": 13.69, "density_g_per_cm3": 10.11, "formation_energy_eV_per_atom": -0.412, "band_gap_eV": 0.0, "magnetic_order": "antiferromagnetic", "net_spin_moment_μB_per_formula_unit": 0.0, "largest_atomic_spin_moment_μB": 3.49}, "notes_on_the_results": {"notes": ["Relaxed Rh₂MnGe: space group I4/mmm, 4 atoms in the primitive cell, 13.69 Å³ per atom, 10.11 g/cm³", "The crystal began in space group Fm-3m with 4 atoms in the primitive cell, and lost some of that symmetry.", "Neighbours: Rh has 4 Mn at 2.63 Å, 4 Ge at 2.63 Å and 4 Rh at 2.84 Å [cuboctahedron]. Mn has 8 Rh at 2.63 Å and 4 Ge at 2.84 Å [cuboctahedron]. Ge has 8 Rh at 2.63 Å and 4 Mn at 2.84 Å [cuboctahedron].", "Formation energy: −0.412 eV per atom, from fcc Rh (space group Fm-3m), antiferromagnetic γ-Mn (space group I4/mmm, not its usual form) and Ge (space group Fd-3m).", "Magnetism: antiferromagnetic, with no net moment. Spins are parallel out to 4.02 Å, and opposed in all of the Mn–Mn pairs at 4.42 Å and in none at 5.69 Å. The spins form alternating (001) layers, 3.4 Å apart. In the usual cubic axes of the undistorted crystal, they are (100) layers. The moments within atomic spheres, whose radii are about 0.4 of each atom's shortest bond and so grow with it, are Mn ±3.49, Ge ±0.04 μB.", "This is the lowest state found from six collinear starts. On the structure to which parallel spins first relaxed, rougher runs with fewer k-points give the states these energies in meV per Mn, by the share of Mn–Mn pairs that are opposed: parallel, 0; 1/4 at 4.27 Å and half at 6.04 Å, +36; 2/3 at 4.27 Å and 1/3 at 6.04 Å, +51; this order (2/3 at 4.27 Å and none at 6.04 Å), +60. With each relaxed and with the full k-points, this state lies 51 meV per Mn below parallel spins. The list leaves out further states, from +68 up.", "This order ends lower than in the list, after a relaxation that strains the crystal by up to 11.4%.", "Parallel spins gain 27 meV per Mn by a distortion that changes the crystal's symmetry, to which an opposed order led, and the comparison allows for that.", "Band gap (rev-vdW-DF2): none, so it is a metal. Its electrons could fill whole bands, but these overlap the next by at least 0.96 eV. The density of states at the Fermi level, averaged over about 0.1 eV, is 0.26 per eV per atom."]}, "run_times": {"this_calculation": ["VASP, rev-vdW-DF2 single point, 9 runs (spin-polarised): from 29 s (4 atoms, 8×8×8 k-mesh, light settings) to 2.5 min (8 atoms, 392 k-points) on 16 vCPUs, summing to 11 min.", "VASP, rev-vdW-DF2 single point, 2 runs (16 atoms, 128 k-points, spin-polarised, light settings): 3.0 to 3.3 min each on 32 vCPUs (AMD EPYC).", "The learned potential PET-OMat, finite-difference Hessian to precondition DFT's relaxation, 6 runs: from 7 s (4 atoms) to 9 s (8 atoms) on 4 vCPUs (Intel Xeon), summing to 49 s.", "VASP, rev-vdW-DF2 relaxation, 6 runs (spin-polarised): from 2.0 min (4 atoms, 7×7×7 k-mesh, 3 steps) to 13 min (8 atoms, 245 k-points, 7 steps) on 16 vCPUs, summing to 37 min.", "VASP, rev-vdW-DF2 single point with band energies (8 atoms, 392 k-points, bands at 123 k-points, spin-polarised): 6.4 min on 16 vCPUs (Intel Xeon).", "Together these used 18 vCPU-hours."]}}